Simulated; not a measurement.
{"formula": "PrPdZn", "space_group": "P-62m", "property": "plasma frequency and Fermi velocity", "method": {"name": "r²SCAN", "program": "Our DFT code and BoltzTraP2 26.3.1", "known_error": "In our tests on 28 metals, its plasma frequencies missed the measured ones by 13% in the median and were mostly too high, most of all in the magnets Fe and FeSn, at 1.7 and 2.6 times the measured."}, "notes": ["BoltzTraP2 interpolated the bands from 240 irreducible k-points. The sums over the Fermi surface are at 300 K, without spin–orbit coupling. The plasma frequency is Drude's, unscreened. All electrons are taken to have one mean free path λ, which isn't calculated. Correlations that make electrons heavier are left out.", "The remaining notes are on the crystal's structure and ground state.", "A real form can lie above another if it is made at high pressure or temperature. DFT can also misrank two forms, as r²SCAN puts rutile above anatase, and hcp Co above bcc.", "Pr is calculated as trivalent, with its 4f electrons held in the core, so their moment and levels are left out. Its PAW file is pslibrary's, regenerated with an added f projector that was set by agreement with VASP."], "caution": "The crystal's structure or ground state is in some doubt; see the notes after the results.", "values": {"plasma_frequency_eV": 3.62, "rms_fermi_velocity_1e5_m_per_s": 4.05, "resistivity_times_mean_free_path_1e-16_ohm_m2": 16.4, "lowest_plasma_frequency_eV": 3.11, "highest_plasma_frequency_eV": 4.46, "resistivity_times_mean_free_path_along_best_axis_1e-16_ohm_m2": 11.0, "resistivity_times_mean_free_path_along_worst_axis_1e-16_ohm_m2": 21.7}, "structure": {"cell": {"a": 7.441, "c": 3.984}, "sites": [["Pr", "3f", 0.4101, 0, 0], ["Pd", "1a", 0, 0, 0], ["Pd", "2d", "1/3", "2/3", 0.5], ["Zn", "3g", 0.7617, 0, 0.5]], "relaxed_in": "r²SCAN", "starting_structure": "a calculated one from the Materials Project"}, "ground_state": {"method": "r²SCAN", "program": "our DFT code", "energy_above_hull_meV_per_atom": 15, "magnetic_order_without_4f_moments": "none"}, "notes_on_the_results": {"notes": ["The plasma frequency is 3.11 eV in the ab plane and 4.46 along c, with a root mean square of 3.62. On their own k-mesh, these sums have 0.65 states per eV and atom at the Fermi level.", "The resistivity times λ is 21.7 × 10⁻¹⁶ Ω m² in the ab plane and 11.0 along c, with a harmonic mean of 16.4.", "The remaining notes are on the crystal's structure and ground state.", "The crystal lies 15 meV per atom above another structure of this formula, one built by analogy with a form of LaPdZn, in space group Pnma."]}, "run_times": {"this_property": ["Our DFT code, r²SCAN single point with band energies, 2 runs (9 atoms, 270 k-points): 27 s (bands at 56 k-points) and 35 s (bands at 108 k-points) on 4 vCPUs (AMD EPYC).", "Our DFT code, r²SCAN single point with band energies, 3 runs (9 atoms, 270 k-points): from 18 s to 29 s (both of those: bands at 320 k-points) on 16 vCPUs (AMD EPYC), summing to 67 s.", "BoltzTraP2, band interpolation and Boltzmann transport, 3 runs (9 atoms): from 4 s (6 bands, 56 irreducible k-points) to 5 s (7 bands, 240 irreducible k-points) on 4 vCPUs (Intel Xeon), summing to 14 s.", "Together these used 23 vCPU-minutes."]}}